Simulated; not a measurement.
{"formula": "Ge2SeS", "space_group": "Pmc2_1", "property": "a calculation that gave no result", "of": {"calculation": "quasi-harmonic phonons", "settings": {"functional": "r2SCAN", "axes": true}}, "method": {"name": "quasi-harmonic phonons, for the crystal as relaxed in r²SCAN+rVV10", "program": "dft"}, "notes": ["The remaining notes are on the crystal's structure and ground state.", "The gap in r²SCAN+rVV10 is typically 20 to 30% too narrow, by our tests."], "structure": {"cell": {"a": 3.703, "b": 4.499, "c": 10.748}, "sites": [["Ge", "2a", 0, 0.1086, 0], ["Ge", "2b", 0.5, 0.3558, 0.2485], ["Se", "2a", 0, 0.2617, 0.7685], ["S", "2b", 0.5, 0.2392, 0.4682]], "relaxed_in": "r²SCAN+rVV10", "starting_structure": "a calculated one from the Materials Project"}, "ground_state": {"method": "r²SCAN+rVV10", "program": "dft", "energy_above_hull_meV_per_atom": 31, "magnetic_order": "none"}, "notes_on_the_results": {"notes": ["The expansion isn't settled, since between the calculated wavevectors its interpolated modes go down to 21i cm⁻¹, which is too low for their sum to be trusted, and may be the interpolation's own error."]}, "run_times": {"this_calculation": ["The learned potential PET-OMAD, relaxation, and quasi-harmonic phonons in supercells (8-atom unit cell): 57 s on 4 vCPUs (Intel Xeon).", "The learned potential PET-MAD, relaxation, and quasi-harmonic phonons in supercells (8-atom unit cell): 70 s on 4 vCPUs (Intel Xeon).", "The learned potential PET-OMat, relaxation, and quasi-harmonic phonons in supercells (8-atom unit cell): 53 s on 4 vCPUs (Intel Xeon).", "r²SCAN+rVV10 single point, 420 runs: from 8 s (8 atoms, 120 k-points) to 9.1 min (32 atoms, 48 k-points) on 4 vCPUs, summing to 11 h.", "r²SCAN+rVV10 single point, 131 runs: from 3 s (8 atoms, 120 k-points) to 5 s (32 atoms, 48 k-points) on one H100 GPU, summing to 8.2 min.", "r²SCAN+rVV10 single point, 31 runs: from 7 s (8 atoms, 120 k-points) to 2.1 min (32 atoms, 48 k-points) on 16 vCPUs, summing to 19 min.", "Together these used 48 vCPU-hours and 8.2 min of an H100."]}}